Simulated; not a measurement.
{"series": "Permittivity and gap: a (110) superlattice of rutile TiO₂ and another oxide, with 1 and 3 planes of cations in turn, stress-free", "what_changes": "that oxide", "about": "These values are gathered from the members' own records, and the series may have further members that aren't given here. A pair of members is compared in the methods that have both. The methods disagree on it if two put it in opposite orders, each by more than any stated margin, and it's otherwise too close to tell if one is within that margin. Signs are counted likewise. A percentage is null where the mean size is within the margin. Agreement between methods doesn't show that they're right.", "quantities": [{"quantity": "1000 over the static permittivity normal to the layers", "methods_and_checks": ["DFT in VASP at 0 K, in small ordered cells, from structures that the learned potential PET-MAD proposed. Each functional has its own relaxations. A ferroelectric cell's permittivity is that of one frozen domain. So a dopant or strain that makes it more polar can lower it here, and yet raise it at room temperature, by bringing the Curie point nearer. No such permittivity has a check against measurements. Of the checks against measurements that bear on such cells, r²SCAN+rVV10 passed 1 and missed 2, as the members' records say. None was of a superlattice. Undoped rutile TiO₂ is much too soft here. Its permittivity in r²SCAN+rVV10 is about 270 along a and 440 along c, against a measured 90 and 167 at room temperature, and 115 and 251 at 4 K (Samara and Peercy). So it probably turns polar too readily with strain or dopants. In PBEsol even the stress-free crystal distorts, by its vibration at (½, ½, ¼), which the real one doesn't."], "members": [{"member": "GeO₂", "note": "By formal charges, its ions' shifts give a polarisation in µC/cm² of 0 in r²SCAN+rVV10, 2.2 in PBEsol and 1 in the LDA. Its own record lists a doubt.", "PBEsol": 48.0, "LDA": 53.3}, {"member": "HfO₂", "note": "By formal charges, its ions' shifts give a polarisation in µC/cm² of 8.7 in r²SCAN+rVV10, 8.9 in PBEsol and 9.4 in the LDA. Its own record lists a doubt.", "PBEsol": 31.0, "LDA": 31.9}, {"member": "SiO₂", "note": "By formal charges, its ions' shifts give a polarisation in µC/cm² of 5.4 in r²SCAN+rVV10, 5.9 in PBEsol and 5.5 in the LDA. Its own record lists a doubt.", "PBEsol": 58.2, "LDA": 61.9}, {"member": "SnO₂", "note": "By formal charges, its ions' shifts give a polarisation in µC/cm² of 9.4 in r²SCAN+rVV10, 9.9 in PBEsol and 9.7 in the LDA.", "PBEsol": 58.4, "LDA": 60.9}, {"member": "ZrO₂", "note": "By formal charges, its ions' shifts give a polarisation in µC/cm² of 8.5 in r²SCAN+rVV10, 8.9 in PBEsol and 9 in the LDA. Its own record lists a doubt.", "PBEsol": 23.1, "LDA": 25.2}], "agreement": {"margin": 0.6, "all methods": {"on_each_member's_sign": {"agree": 5, "disagree": 0}, "on_each_pair's_order": {"agree": 9, "disagree": 1}}}}, {"quantity": "1000 over the mean static permittivity", "methods_and_checks": ["DFT in VASP at 0 K, in small ordered cells, from structures that the learned potential PET-MAD proposed. Each functional has its own relaxations. A ferroelectric cell's permittivity is that of one frozen domain. So a dopant or strain that makes it more polar can lower it here, and yet raise it at room temperature, by bringing the Curie point nearer. No such permittivity has a check against measurements. Of the checks against measurements that bear on such cells, r²SCAN+rVV10 passed 1 and missed 2, as the members' records say. None was of a superlattice. Undoped rutile TiO₂ is much too soft here. Its permittivity in r²SCAN+rVV10 is about 270 along a and 440 along c, against a measured 90 and 167 at room temperature, and 115 and 251 at 4 K (Samara and Peercy). So it probably turns polar too readily with strain or dopants. In PBEsol even the stress-free crystal distorts, by its vibration at (½, ½, ¼), which the real one doesn't."], "members": [{"member": "GeO₂", "note": "By formal charges, its ions' shifts give a polarisation in µC/cm² of 0 in r²SCAN+rVV10, 2.2 in PBEsol and 1 in the LDA. Its own record lists a doubt.", "PBEsol": 29.2}, {"member": "HfO₂", "note": "By formal charges, its ions' shifts give a polarisation in µC/cm² of 8.7 in r²SCAN+rVV10, 8.9 in PBEsol and 9.4 in the LDA. Its own record lists a doubt.", "PBEsol": 32.0, "LDA": 28.5}, {"member": "SiO₂", "note": "By formal charges, its ions' shifts give a polarisation in µC/cm² of 5.4 in r²SCAN+rVV10, 5.9 in PBEsol and 5.5 in the LDA. Its own record lists a doubt.", "PBEsol": 53.6, "LDA": 54.0}, {"member": "SnO₂", "note": "By formal charges, its ions' shifts give a polarisation in µC/cm² of 9.4 in r²SCAN+rVV10, 9.9 in PBEsol and 9.7 in the LDA.", "PBEsol": 38.1, "LDA": 35.0}, {"member": "ZrO₂", "note": "By formal charges, its ions' shifts give a polarisation in µC/cm² of 8.5 in r²SCAN+rVV10, 8.9 in PBEsol and 9 in the LDA. Its own record lists a doubt.", "PBEsol": 26.4, "LDA": 27.3}]}, {"quantity": "the permittivity between fields of ±1 MV/cm normal to the layers", "methods_and_checks": ["DFT in VASP at 0 K, in small ordered cells, from structures that the learned potential PET-MAD proposed. Each functional has its own relaxations. Of the checks against measurements that bear on such cells, r²SCAN+rVV10 passed none and missed 1, as the members' records say. None was of a superlattice."], "members": [{"member": "GeO₂", "note": "Its own record lists a doubt.", "PBEsol": 20.8, "LDA": 18.8}, {"member": "HfO₂", "note": "Its own record lists a doubt.", "PBEsol": 32.3, "LDA": 31.3}, {"member": "SiO₂", "note": "Its own record lists a doubt.", "PBEsol": 17.2, "LDA": 16.2}, {"member": "SnO₂", "PBEsol": 17.1, "LDA": 16.3}, {"member": "ZrO₂", "note": "Its own record lists a doubt.", "PBEsol": 42.9, "LDA": 39.6}], "agreement": {"margin": 1.2, "all methods": {"on_each_member's_sign": {"agree": 5, "disagree": 0}, "on_each_pair's_order": {"agree": 9, "disagree": 0, "too_close_to_tell": 1}}}}, {"quantity": "the gap, in eV", "methods_and_checks": ["DFT in VASP at 0 K, in small ordered cells, from structures that the learned potential PET-MAD proposed. Each functional has its own relaxations, but for the hybrids and any G₀W₀, which are on the r²SCAN+rVV10 structures. Of the checks against measurements that bear on such cells, HSE06 passed 1 and missed none, as the members' records say. None was of a superlattice."], "members": [{"member": "GeO₂", "note": "Its own record lists a doubt.", "PBEsol": 1.49, "LDA": 1.54, "HSE06": 3.3, "dielectric-dependent hybrid": 3.45}, {"member": "HfO₂", "note": "Its own record lists a doubt.", "PBEsol": 2.62, "LDA": 2.56, "HSE06": 4.19, "dielectric-dependent hybrid": 4.41}, {"member": "SiO₂", "note": "Its own record lists a doubt.", "PBEsol": 1.27, "LDA": 1.32, "HSE06": 2.86, "dielectric-dependent hybrid": 3.35}, {"member": "SnO₂", "PBEsol": 1.43, "LDA": 1.67, "HSE06": 3.31, "dielectric-dependent hybrid": 3.55}, {"member": "ZrO₂", "note": "Its own record lists a doubt.", "PBEsol": 2.65, "LDA": 2.6, "HSE06": 4.23, "dielectric-dependent hybrid": 4.36}], "agreement": {"margin": 0.02, "all methods": {"on_each_member's_sign": {"agree": 5, "disagree": 0}, "on_each_pair's_order": {"agree": 8, "disagree": 2}}}}]}